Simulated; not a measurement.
{"formula": "InAl3As4", "space_group": "P-43m", "property": "vacancy", "of": {"defect": "As vacancy", "charge": 0}, "method": {"name": "r²SCAN supercell, relaxed in a fixed cell", "program": "dft", "known_error": "In 25 pure metals the vacancy's energy was 0.3 eV from the measured one on average and up to 1.1 eV off, and five vacancies other than O's in compounds with a gap were 0.2 to 1.1 eV too low; no alloy or metallic compound was checked, and of magnetic compounds only two oxides, whose O vacancies were 0.3 and 0.9 eV too high."}, "notes": ["It is in a supercell of 64 atoms that repeats every 11.6 Å.", "In the compound the chemical potential of As is at most its element's, and wherever it is lower, the vacancy costs less by as much.", "Only the neutral defect was calculated, though in a crystal with a gap a charged one may cost less.", "The remaining notes are on the crystal's structure and ground state.", "The gap in r²SCAN is typically 20 to 30% too narrow, by our tests."], "values": {"formation_energy_with_its_atom_put_in_its_element_eV": 3.97, "the_same_with_no_atom_moved_eV": 4.63, "element_as": "black As (space group Cmce, not its usual form)", "change_of_net_moment_muB": 1.0}, "structure": {"cell": {"a": 5.78}, "sites": [["In", "1a", 0, 0, 0], ["Al", "3c", 0, 0.5, 0.5], ["As", "4e", 0.2606, 0.2606, 0.2606]], "relaxed_in": "r²SCAN", "starting_structure": "an ordered model of a disordered alloy, made by putting other elements into a structure from the Materials Project or the Crystallography Open Database and relaxing it with the learned potential PET-OMat"}, "ground_state": {"method": "r²SCAN", "program": "dft", "energy_above_hull_meV_per_atom": 11, "magnetic_order": "none"}, "notes_on_the_results": {"notes": ["Relaxing moves the nearest atoms: 3 Al by 0.01 Å outwards on average; 1 In by 0.93 Å inwards. The distances that shorten by 0.4 Å or more, to under 3.6 Å, are 3 Al–In from 4.09 to 3.32 Å.", "The crystal's gap in r²SCAN is 1.88 eV, and the vacancy leaves 1.0 electrons in it, about 1.0 eV above the valence band (from 0.9 to 1.3 eV in this cell), and 1.0 empty states in it, about 1.2 eV above the valence band (from 0.9 to 1.3 eV in this cell), and 1.0 empty states in it, about 1.5 eV above the valence band (from 1.4 to 1.9 eV in this cell). Further empty levels lie down to about 0.2 eV under the conduction band.", "A learned potential (PET-OMat) gave DFT its first guess, and found no other low minimum by pushing the atoms around this vacancy. From the undistorted crystal, DFT reached the same energy."]}, "run_times": {"this_property": ["The learned potential PET-OMat, relaxations of a supercell with a vacancy (63 atoms, 1 defect position): 35 s on 16 vCPUs (AMD EPYC).", "r²SCAN relaxation in a fixed cell, 5 runs (4 k-points): from 18 s (63 atoms, 5 steps) to 30 s (63 atoms, 7 steps) on 16 vCPUs (AMD EPYC), summing to 1.8 min.", "r²SCAN single point, 6 runs (63 atoms, spin-polarised): from 16 s (4 k-points) to 1.7 min (3×3×3 k-mesh) on 16 vCPUs (AMD EPYC), summing to 3.4 min.", "r²SCAN single point, 2 runs (8 atoms): 8 s (32 k-points) and 10 s (6×6×6 k-mesh) on 4 vCPUs.", "Together these used 93 vCPU-minutes.", "Its runs, timed or not, include those on the perfect crystal, but not any shared ones behind its element's energy."]}}